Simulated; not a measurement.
{"series": "Ions by the loss of I from SnH₃₋ₙIₙ, in the gas", "what_changes": "the number of H ligands that I replaces, n", "about": "These values are gathered from the members' own records, and the series may have further members that aren't given here. A pair of members is compared in the methods that have both. The methods disagree on it if two put it in opposite orders, each by more than any stated margin, and it's otherwise too close to tell if one is within that margin. Signs are counted likewise. A percentage is null where the mean size is within the margin. Agreement between methods doesn't show that they're right.", "quantities": [{"quantity": "the threshold at 0 K of dissociative attachment, with the electron on what is lost, in eV", "methods_and_checks": ["A threshold is the least energy that an electron has to bring for the parts at rest, with no barrier or resonance calculated, and a negative one means that the step gives out energy. Single points in PySCF, in a triple-zeta basis with diffuse functions (quadruple zeta for CCSD(T)), on ωB97X-D3(BJ) structures, with a shared spin–orbit shift and, unless the value is vertical, zero-point energy. A member may never have been made. Each ion has the lowest form that any start reached. Other isomers weren't searched for, and may lie lower. Thresholds of attachment aren't checked against measurements."], "members": [{"member": "e⁻ + SnH2I → SnH2 + I⁻", "ωB97M-V": -1.29, "PBE0-D3(BJ)": -1.11, "r²SCAN-D4": -1.08, "B2GP-PLYP-D3(BJ)": -1.16, "CCSD(T)": -1.31}, {"member": "e⁻ + SnHI2 → SnHI + I⁻", "ωB97M-V": -1.63, "PBE0-D3(BJ)": -1.47, "r²SCAN-D4": -1.45, "B2GP-PLYP-D3(BJ)": -1.53, "CCSD(T)": -1.65}, {"member": "e⁻ + SnI3 → SnI2 + I⁻", "ωB97M-V": -1.97, "PBE0-D3(BJ)": -1.82, "r²SCAN-D4": -1.83, "B2GP-PLYP-D3(BJ)": -1.88, "CCSD(T)": -1.99}], "agreement": {"margin": 0.05, "all methods": {"on_each_member's_sign": {"agree": 3, "disagree": 0}, "on_each_pair's_order": {"agree": 3, "disagree": 0}}, "PBE0-D3(BJ) against ωB97M-V": {"on_each_member's_sign": {"agree": 3, "disagree": 0}, "on_each_pair's_order": {"agree": 3, "disagree": 0}, "mean_difference": 0.163, "mean_absolute_difference_as_percent_of_the_mean_size": 10.0, "mean_absolute_difference_in_changes_between_members_as_percent_of_their_mean_size": 4.4}, "r²SCAN-D4 against ωB97M-V": {"on_each_member's_sign": {"agree": 3, "disagree": 0}, "on_each_pair's_order": {"agree": 3, "disagree": 0}, "mean_difference": 0.177, "mean_absolute_difference_as_percent_of_the_mean_size": 10.8, "mean_absolute_difference_in_changes_between_members_as_percent_of_their_mean_size": 10.3}, "B2GP-PLYP-D3(BJ) against ωB97M-V": {"on_each_member's_sign": {"agree": 3, "disagree": 0}, "on_each_pair's_order": {"agree": 3, "disagree": 0}, "mean_difference": 0.107, "mean_absolute_difference_as_percent_of_the_mean_size": 6.5, "mean_absolute_difference_in_changes_between_members_as_percent_of_their_mean_size": 5.9}, "CCSD(T) against ωB97M-V": {"on_each_member's_sign": {"agree": 3, "disagree": 0}, "on_each_pair's_order": {"agree": 3, "disagree": 0}, "mean_difference": -0.02, "mean_absolute_difference_as_percent_of_the_mean_size": 1.2, "mean_absolute_difference_in_changes_between_members_as_percent_of_their_mean_size": 0.0}}}, {"quantity": "the threshold at 0 K of dissociative ionisation, in eV", "methods_and_checks": ["A threshold is the least energy that an electron has to bring for the parts at rest, with no barrier or resonance calculated, and a negative one means that the step gives out energy. Single points in PySCF, in a triple-zeta basis with diffuse functions (quadruple zeta for CCSD(T)), on ωB97X-D3(BJ) structures, with a shared spin–orbit shift and, unless the value is vertical, zero-point energy. A member may never have been made. Each ion has the lowest form that any start reached. Other isomers weren't searched for, and may lie lower. The check that follows covers only the members that are marked as within it. On 16 measured thresholds of dissociative ionisation (of halomethanes, three hydrides and three carbonyls), ωB97M-V is off by a mean of 0.25 eV (2.1%), which passes the limit of 3% that was set beforehand, as do its trends."], "members": [{"member": "e⁻ + SnH2I → SnH2⁺ (as loosely held pieces) + I + 2 e⁻", "note": "SnH2⁺ has 2 stretched or broken Sn–H bonds (2.47 Å) and 1 new H–H contact at a bonding distance (0.76 Å). Without the long bonds, its pieces are Sn (Hirshfeld charge +0.86) and H2 (Hirshfeld charge +0.14). So this value isn't comparable with an intact ion's.", "ωB97M-V": 9.36, "PBE0-D3(BJ)": 9.61, "r²SCAN-D4": 9.74, "B2GP-PLYP-D3(BJ)": 9.37, "CCSD(T)": 9.38}, {"member": "e⁻ + SnHI2 → SnHI⁺ + I + 2 e⁻", "ωB97M-V": 9.99, "PBE0-D3(BJ)": 10.1, "r²SCAN-D4": 10.1, "B2GP-PLYP-D3(BJ)": 10.04, "CCSD(T)": 10.0}, {"member": "e⁻ + SnI3 → SnI2⁺ (rearranged) + I + 2 e⁻", "note": "SnI2⁺ has 1 new I–I contact at a bonding distance (3.15 Å). So this value isn't comparable with an intact ion's.", "ωB97M-V": 9.7, "PBE0-D3(BJ)": 9.78, "r²SCAN-D4": 9.83, "B2GP-PLYP-D3(BJ)": 9.68, "CCSD(T)": 9.7}], "agreement": {"margin": 0.05, "all methods": {"on_each_member's_sign": {"agree": 3, "disagree": 0}, "on_each_pair's_order": {"agree": 3, "disagree": 0}}, "PBE0-D3(BJ) against ωB97M-V": {"on_each_member's_sign": {"agree": 3, "disagree": 0}, "on_each_pair's_order": {"agree": 3, "disagree": 0}, "mean_difference": 0.147, "mean_absolute_difference_as_percent_of_the_mean_size": 1.5, "mean_absolute_difference_in_changes_between_members_as_percent_of_their_mean_size": 27.0}, "r²SCAN-D4 against ωB97M-V": {"on_each_member's_sign": {"agree": 3, "disagree": 0}, "on_each_pair's_order": {"agree": 3, "disagree": 0}, "mean_difference": 0.207, "mean_absolute_difference_as_percent_of_the_mean_size": 2.1, "mean_absolute_difference_in_changes_between_members_as_percent_of_their_mean_size": 42.9}, "B2GP-PLYP-D3(BJ) against ωB97M-V": {"on_each_member's_sign": {"agree": 3, "disagree": 0}, "on_each_pair's_order": {"agree": 3, "disagree": 0}, "mean_difference": 0.0133, "mean_absolute_difference_as_percent_of_the_mean_size": 0.3, "mean_absolute_difference_in_changes_between_members_as_percent_of_their_mean_size": 11.1}, "CCSD(T) against ωB97M-V": {"on_each_member's_sign": {"agree": 3, "disagree": 0}, "on_each_pair's_order": {"agree": 3, "disagree": 0}, "mean_difference": 0.01, "mean_absolute_difference_as_percent_of_the_mean_size": 0.1, "mean_absolute_difference_in_changes_between_members_as_percent_of_their_mean_size": 3.2}}}, {"quantity": "the threshold at 0 K of dissociative attachment, with the electron on what remains, in eV", "methods_and_checks": ["A threshold is the least energy that an electron has to bring for the parts at rest, with no barrier or resonance calculated, and a negative one means that the step gives out energy. Single points in PySCF, in a triple-zeta basis with diffuse functions (quadruple zeta for CCSD(T)), on ωB97X-D3(BJ) structures, with a shared spin–orbit shift and, unless the value is vertical, zero-point energy. A member may never have been made. Each ion has the lowest form that any start reached. Other isomers weren't searched for, and may lie lower. Thresholds of attachment aren't checked against measurements."], "members": [{"member": "e⁻ + SnH2I → SnH2⁻ + I", "ωB97M-V": 0.5, "PBE0-D3(BJ)": 0.62, "r²SCAN-D4": 0.58, "B2GP-PLYP-D3(BJ)": 0.63, "CCSD(T)": 0.46}, {"member": "e⁻ + SnHI2 → SnHI⁻ + I", "ωB97M-V": -0.31, "PBE0-D3(BJ)": -0.12, "r²SCAN-D4": -0.14, "B2GP-PLYP-D3(BJ)": -0.15, "CCSD(T)": -0.31}, {"member": "e⁻ + SnI3 → SnI2⁻ + I", "ωB97M-V": -0.99, "PBE0-D3(BJ)": -0.76, "r²SCAN-D4": -0.77, "B2GP-PLYP-D3(BJ)": -0.81, "CCSD(T)": -0.96}], "agreement": {"margin": 0.05, "all methods": {"on_each_member's_sign": {"agree": 3, "disagree": 0}, "on_each_pair's_order": {"agree": 3, "disagree": 0}}, "PBE0-D3(BJ) against ωB97M-V": {"on_each_member's_sign": {"agree": 3, "disagree": 0}, "on_each_pair's_order": {"agree": 3, "disagree": 0}, "mean_difference": 0.18, "mean_absolute_difference_as_percent_of_the_mean_size": 30.0, "mean_absolute_difference_in_changes_between_members_as_percent_of_their_mean_size": 7.4}, "r²SCAN-D4 against ωB97M-V": {"on_each_member's_sign": {"agree": 3, "disagree": 0}, "on_each_pair's_order": {"agree": 3, "disagree": 0}, "mean_difference": 0.157, "mean_absolute_difference_as_percent_of_the_mean_size": 26.1, "mean_absolute_difference_in_changes_between_members_as_percent_of_their_mean_size": 9.4}, "B2GP-PLYP-D3(BJ) against ωB97M-V": {"on_each_member's_sign": {"agree": 3, "disagree": 0}, "on_each_pair's_order": {"agree": 3, "disagree": 0}, "mean_difference": 0.157, "mean_absolute_difference_as_percent_of_the_mean_size": 26.1, "mean_absolute_difference_in_changes_between_members_as_percent_of_their_mean_size": 3.4}, "CCSD(T) against ωB97M-V": {"on_each_member's_sign": {"agree": 3, "disagree": 0}, "on_each_pair's_order": {"agree": 3, "disagree": 0}, "mean_difference": -0.00333, "mean_absolute_difference_as_percent_of_the_mean_size": 3.9, "mean_absolute_difference_in_changes_between_members_as_percent_of_their_mean_size": 4.7}}}]}